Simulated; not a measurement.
{"formula": "Fe23B6", "space_group": "Fm-3m", "property": "magnetic moments under pressure", "method": {"name": "r²SCAN, from cells of slightly less and more volume with the shape and atoms relaxed, at 0 K", "program": "dft", "known_error": "In our tests of r²SCAN on three strongly magnetic metals, the net moment's fall with pressure was within 12% of the measured one in two of them, but three times too small in YFe₂, and in 29 crystals whose d ln m/d ln V was 1 or more, another meta-GGA found no magnetic order in half, and typically differed by a factor of two in the rest."}, "notes": ["The remaining notes are on the crystal's structure and ground state.", "r²SCAN puts the magnetic metals Cr, Fe and Co too low in energy beside many of their compounds, so one that has been made can seem unstable, most of all where that element is among its competing phases.", "r²SCAN can give a metal moments that are too large, or that the real one lacks, and can choose the wrong order."], "values": {"log_moment_slope_with_log_volume": 0.75, "hydrostatic_bulk_modulus_GPa": 187}, "structure": {"cell": {"a": 10.666}, "sites": [["Fe", "4a", 0, 0, 0], ["Fe", "8c", 0.25, 0.25, 0.25], ["Fe", "32f", 0.383, 0.383, 0.383], ["Fe", "48h", 0, 0.1719, 0.1719], ["B", "24e", 0.2748, 0, 0]], "relaxed_in": "r²SCAN", "starting_structure": "a calculated one from the Materials Project"}, "ground_state": {"method": "r²SCAN", "program": "dft", "energy_above_hull_meV_per_atom": 33, "magnetic_order": "ferromagnetic"}, "notes_on_the_results": {"notes": ["With 2% less and more volume (steps of 0.02 in ln V), and the shape and atoms relaxed, in the same magnetic order, the pressure changes by +3.90 and −3.59 GPa, which is a bulk modulus of 187 GPa.", "The integral of the spin density's size, which is 2.27 μB per atom, changes by −1.53% when squeezed and by +1.47% when stretched, so d ln m/d ln V is 0.75. The net moment changes by −0.834 and +0.778 μB per formula unit."]}, "run_times": {"this_property": ["r²SCAN relaxation in a fixed cell, 3 runs (29 atoms, 7×7×7 k-mesh, spin-polarised): from 39 s (3 steps) to 55 s (4 steps) on 16 vCPUs (AMD EPYC), summing to 2.5 min."]}}